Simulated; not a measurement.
{"formula": "Ru3PtGa4", "space_group": "Pmmm", "property": "optical response and colour of a metal", "method": {"name": "r²SCAN", "program": "dft", "known_error": "In our tests on 21 metals, its reflectance near 633 nm missed the measured one by 4 percentage points in the median, but by 19 to 28 in copper, TiN and AuAl₂, and in an earlier test by 38 in VN."}, "notes": ["The spectrum is that of independent particles, without local fields or spin–orbit coupling. The free electrons' damping isn't calculated, but taken as 0.1 eV. The transitions between bands are smeared by 0.1 eV, and their lifetimes, which would smooth peaks and dips, are left out.", "A reflectance is a flat surface's at normal incidence, and the colour is that of its mirror reflection in daylight. They and ε are means over polarisations. The film is free-standing and has that mean ε, and the sunlight is AM1.5G. The sphere is far smaller than the wavelength, and a value for a range is a mean over photon energy. The dip is the lowest clear local minimum from 390 to 750 nm, and its place is only rough.", "The lowest plasmon is taken as the first energy at which ε₁ rises through zero with an ε₂ under 2, or under 5 if that zero is sharp. The strongest peak of energy loss can lie far higher. Over 8 eV ε₁ often grazes zero, so the plasmon can be many eV wide, and another zero could have counted. Its energy hasn't been tested against measurement."], "values": {"unscreened_plasma_energy_of_free_electrons_eV": 5.26, "least_unscreened_plasma_energy_over_polarisations_eV": 4.79, "polarisation_of_plasmon_and_onset": "along b", "lowest_plasmon_eV": 21.12, "interband_onset_eV": null, "reflectance_percent": {"450 nm": 45, "550 nm": 46, "633 nm": 42, "650 nm": 41}, "permittivity_at_633_nm": {"ε1": 6.2, "ε2": 13}, "dip_in_reflectance": {"wavelength_nm": 740, "reflectance_percent": 40}, "interband_ε2": {"0.5 eV": 56, "0.75 eV": 33, "1 eV": 16, "1.25 eV": 10, "1.5 eV": 9.6, "2 eV": 14, "3 eV": 13, "5 eV": 6.8}, "colour_CIELAB": {"L*": 73, "a*": -4, "b*": 0, "C*": 4}, "sunlight_absorbed_by_an_opaque_piece_percent": 45, "daylight_through_a_10_nm_film_percent": 28, "width_of_hyperbolic_range_eV": 0.0, "absorption_of_a_small_sphere_in_water_um2_per_um3": {"400 to 700 nm": 14, "700 to 1350 nm": 9.4}, "mean_interband_ε2_from_800_to_2500_nm": 22}, "structure": {"cell": {"a": 3.073, "b": 4.213, "c": 8.479}, "sites": [["Ru", "1a", 0, 0, 0], ["Ru", "2r", 0, 0.5, 0.2572], ["Pt", "1c", 0, 0, 0.5], ["Ga", "1f", 0.5, 0.5, 0], ["Ga", "1h", 0.5, 0.5, 0.5], ["Ga", "2s", 0.5, 0, 0.2406]], "relaxed_in": "r²SCAN", "starting_structure": "a calculated one from the Alexandria database"}, "ground_state": {"method": "r²SCAN", "program": "dft", "energy_above_hull_meV_per_atom": 12, "magnetic_order": "none"}, "notes_on_the_results": {"notes": ["The free electrons' plasma energy is 5.26 eV (5.3 along a, 5.6 along b and 4.8 along c). The plasmon is given for light polarised along b, where the crystal conducts best. That polarisation's ε₁ first rises through zero at 1.58 eV, but with an ε₂ of 7.8 that is too damped to count as a plasmon. The lowest zero that is sharp, or has little loss, is the plasmon at 21.12 eV.", "Up to 8 eV, the mean ε₂ of the transitions between bands has local peaks of 16 at 2.3 eV and 11 at 7.3 eV. For light polarised along b, the ε₂ of the transitions between bands is already over 1 at 0.3 eV, the lowest energy that is looked at, so no onset is given. A clear window, in which it stays under 1 just above the plasmon, is looked for only where the plasmon lies under 5 eV.", "At 633 nm, depending on the polarisation, it reflects 46% along a, 39% along b and 40% along c, a contrast of 6 points by the unrounded values.", "Between 0.5 and 5 eV, a small sphere of it in water absorbs with its most prominent peak at 4.92 eV, where its cross-section for each volume is 50 μm² per μm³ and ε is 1.0 + 7.1i for the polarisation that absorbs most. The sphere's plasmon needs ε₁ near −3.5 and a small ε₂.", "From 2.96 eV to 3.39 eV, ε₁ is negative for one polarisation and positive for another, and that is the widest of several such stretches. But to count as hyperbolic it has to be larger in size than ε₂ in both, and no such range is 0.05 eV wide. Within that stretch it comes nearest at 3.16 eV, where ε is −0.95 + 13i along a, 3.3 + 14i along b and 4.9 + 13i along c.", "The remaining notes are on the crystal's structure and ground state.", "The crystal lies 12 meV per atom above another structure of this formula, one built by analogy with a form of Sc₄Ru₃Pt, in space group R-3m."]}, "run_times": {"this_property": ["r²SCAN single point with independent-particle optics (8 atoms, 528 k-points, 55 empty bands): 38 min on 4 vCPUs (AMD EPYC)."]}}